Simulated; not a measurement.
{"formula": "Al11O15N", "space_group": "P1", "property": "Bader charges", "method": {"name": "r²SCAN, with Bader's analysis of the density", "program": "our DFT code", "known_error": "In our tests on over 100 crystals, our DFT code's and VASP's mean charges of an element differed by 0.01 e in the median, and by about 0.3 e at most, in perchlorates, where our DFT code's match a calculation with all the electrons."}, "notes": ["Sites are numbered by element in the order of the structure's list, and are given only where an element's atoms differ by 0.05 e or more.", "A Bader charge is not an oxidation state: in a salt it's usually smaller, and in an alloy it also counts how the atoms share the space.", "Our own script averages the atoms' charges, and gives any maximum of the density on a bond between two like atoms of a non-metal or metalloid to those atoms.", "The remaining notes are on the crystal's structure and ground state.", "The gap in r²SCAN is typically 20 to 30% too narrow, by our tests."], "structure": {"cell": {"a": 5.58, "b": 5.642, "c": 7.872, "alpha": 89.85, "beta": 88.84, "gamma": 89.77}, "sites": [["Al", "1a", 0, 0, 0], ["Al", "1a", 0.0009, 0.4875, 0.0002], ["Al", "1a", 0.0145, 0.2455, 0.6168], ["Al", "1a", 0.0311, 0.7396, 0.3555], ["Al", "1a", 0.2668, 0.2421, 0.2382], ["Al", "1a", 0.2721, 0.7498, 0.7372], ["Al", "1a", 0.5007, 0.745, 0.1191], ["Al", "1a", 0.5196, 0.236, 0.8568], ["Al", "1a", 0.5343, 0.002, 0.4844], ["Al", "1a", 0.5328, 0.4884, 0.4743], ["Al", "1a", 0.7596, 0.7499, 0.738], ["O", "1a", 0.0163, 0.9745, 0.7453], ["O", "1a", 0.0171, 0.5157, 0.7461], ["O", "1a", 0.035, 0.4869, 0.2278], ["O", "1a", 0.0365, 0.9951, 0.2283], ["O", "1a", 0.242, 0.7405, 0.978], ["O", "1a", 0.2484, 0.2436, 0.9927], ["O", "1a", 0.2812, 0.2465, 0.4818], ["O", "1a", 0.283, 0.7342, 0.4968], ["O", "1a", 0.497, 0.4889, 0.245], ["O", "1a", 0.4975, 0.9958, 0.2508], ["O", "1a", 0.5161, 0.5079, 0.7297], ["O", "1a", 0.7531, 0.2488, 0.4987], ["O", "1a", 0.7619, 0.7383, 0.4896], ["O", "1a", 0.7754, 0.7425, 0.9853], ["O", "1a", 0.7877, 0.2458, 0.972], ["N", "1a", 0.5149, 0.9737, 0.727]], "relaxed_in": "r²SCAN", "starting_structure": "a calculated one from the Materials Project"}, "values": {"mean_charges_e": {"Al": 2.58, "O": -1.73, "N": -2.43}, "charges_of_unlike_sites_e": {"Al1": 2.59, "Al2": 2.59, "Al3": 2.57, "Al4": 2.56, "Al5": 2.59, "Al6": 2.58, "Al7": 2.56, "Al8": 2.54, "Al9": 2.58, "Al10": 2.59, "Al11": 2.57}, "mean_basin_volumes_Å3": {"Al": 3.3, "O": 13.1, "N": 14.4}}, "ground_state": {"method": "r²SCAN", "program": "our DFT code", "energy_above_hull_meV_per_atom": 53, "magnetic_order": "none"}, "run_times": {"this_property": ["Our DFT code, r²SCAN single point with Bader charges (27 atoms, 150 k-points): 23 s on 16 vCPUs (AMD EPYC)."]}}